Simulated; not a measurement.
{"formula": "Ca4As2S", "space_group": "I-42d", "property": "infrared spectrum", "method": {"name": "r²SCAN, from the harmonic vibrations at Γ and the Born charges", "program": "dft", "known_error": "In our tests of r²SCAN on 200 measured infrared and Raman lines of 41 crystals, half of the frequencies were within 1.6% and nine in ten within 7%, soft ones worst, but no intensity was compared with a measurement."}, "notes": ["By symmetry, the optical modes are 4A1 + 5B1, seen in Raman spectra alone; 5B2 + 10E, seen in both Raman and infrared spectra; and 5A2, seen in neither.", "Only a few kinds of bond are examined in naming a mode's motion, so it may also stretch others.", "The lines are at their harmonic, transverse frequencies. Stability away from Γ wasn't calculated. Intensities are areas, averaged over directions and for a mole of the formula as it's written. A relative one has the largest as 100, and is null where symmetry forbids the line. Brackets give the direction of the field that is absorbed. Only the main shares of the kinetic energy are given.", "The remaining notes are on the crystal's structure and ground state.", "The gap in r²SCAN is typically 20 to 30% too narrow, by our tests."], "structure": {"cell": {"a": 8.803, "c": 8.877}, "sites": [["Ca", "16e", 0.0694, 0.1849, 0.3102], ["As", "8d", 0.3679, 0.25, 0.125], ["S", "4a", 0, 0, 0]], "relaxed_in": "r²SCAN", "starting_structure": "a calculated one from the Alexandria database"}, "values": {"infrared_active_lines": 15, "strongest_line_cm-1": 210, "its_intensity_km_per_mol": 557, "total_intensity_km_per_mol": 2935, "highest_polar_longitudinal_frequency_cm-1": 279, "lines": [{"frequency_cm-1": 83, "symmetry": "B2 (∥ c)", "relative_intensity": 26, "raman_active": true, "kinetic_energy": "As 36%, S 34%, Ca 30%", "motion": "stretches Ca–S"}, {"frequency_cm-1": 85, "symmetry": "E (⊥ c)", "relative_intensity": 1, "raman_active": true, "kinetic_energy": "Ca 69%, As 22%"}, {"frequency_cm-1": 93, "symmetry": "A2", "relative_intensity": null, "raman_active": false, "kinetic_energy": "Ca 60%, As 40%"}, {"frequency_cm-1": 94, "symmetry": "B1", "relative_intensity": null, "raman_active": true, "kinetic_energy": "S 55%, As 35%", "motion": "stretches Ca–S"}, {"frequency_cm-1": 101, "symmetry": "E (⊥ c)", "relative_intensity": 10, "raman_active": true, "kinetic_energy": "Ca 73%, As 21%"}, {"frequency_cm-1": 107, "symmetry": "B2 (∥ c)", "relative_intensity": 26, "raman_active": true, "kinetic_energy": "Ca 71%, S 27%", "motion": "stretches Ca–S and Ca–As"}, {"frequency_cm-1": 109, "symmetry": "A1", "relative_intensity": null, "raman_active": true, "kinetic_energy": "As 91%", "motion": "stretches Ca–As"}, {"frequency_cm-1": 120, "symmetry": "E (⊥ c)", "relative_intensity": 59, "raman_active": true, "kinetic_energy": "As 69%, Ca 27%", "motion": "stretches Ca–As"}, {"frequency_cm-1": 134, "symmetry": "A2", "relative_intensity": null, "raman_active": false, "kinetic_energy": "As 54%, Ca 46%"}, {"frequency_cm-1": 141, "symmetry": "B1", "relative_intensity": null, "raman_active": true, "kinetic_energy": "As 64%, S 33%"}, {"frequency_cm-1": 142, "symmetry": "A1", "relative_intensity": null, "raman_active": true, "kinetic_energy": "Ca 92%"}, {"frequency_cm-1": 143, "symmetry": "E (⊥ c)", "relative_intensity": 10, "raman_active": true, "kinetic_energy": "Ca 76%, As 23%"}, {"frequency_cm-1": 165, "symmetry": "B2 (∥ c)", "relative_intensity": 63, "raman_active": true, "kinetic_energy": "Ca 51%, As 29%, S 20%", "motion": "stretches Ca–S and Ca–As"}, {"frequency_cm-1": 177, "symmetry": "B1", "relative_intensity": null, "raman_active": true, "kinetic_energy": "Ca 100%"}, {"frequency_cm-1": 180, "symmetry": "E (⊥ c)", "relative_intensity": 29, "raman_active": true, "kinetic_energy": "Ca 74%, As 23%"}, {"frequency_cm-1": 181, "symmetry": "A2", "relative_intensity": null, "raman_active": false, "kinetic_energy": "As 56%, Ca 44%", "motion": "stretches Ca–As"}, {"frequency_cm-1": 191, "symmetry": "E (⊥ c)", "relative_intensity": 77, "raman_active": true, "kinetic_energy": "As 54%, Ca 46%", "motion": "stretches Ca–As"}, {"frequency_cm-1": 196, "symmetry": "B2 (∥ c)", "relative_intensity": 27, "raman_active": true, "kinetic_energy": "Ca 62%, As 34%", "motion": "stretches Ca–As"}, {"frequency_cm-1": 200, "symmetry": "E (⊥ c)", "relative_intensity": 40, "raman_active": true, "kinetic_energy": "Ca 64%, As 20%, S 17%", "motion": "stretches Ca–As"}, {"frequency_cm-1": 203, "symmetry": "B2 (∥ c)", "relative_intensity": 37, "raman_active": true, "kinetic_energy": "As 55%, Ca 39%", "motion": "stretches Ca–As"}, {"frequency_cm-1": 203, "symmetry": "B1", "relative_intensity": null, "raman_active": true, "kinetic_energy": "Ca 90%", "motion": "stretches Ca–As"}, {"frequency_cm-1": 208, "symmetry": "A1", "relative_intensity": null, "raman_active": true, "kinetic_energy": "Ca 99%"}, {"frequency_cm-1": 210, "symmetry": "E (⊥ c)", "relative_intensity": 100, "raman_active": true, "kinetic_energy": "S 78%", "motion": "stretches Ca–S"}, {"frequency_cm-1": 211, "symmetry": "A2", "relative_intensity": null, "raman_active": false, "kinetic_energy": "Ca 55%, As 45%", "motion": "stretches Ca–As"}, {"frequency_cm-1": 216, "symmetry": "E (⊥ c)", "relative_intensity": 12, "raman_active": true, "kinetic_energy": "S 66%, Ca 22%", "motion": "stretches Ca–S"}, {"frequency_cm-1": 231, "symmetry": "A2", "relative_intensity": null, "raman_active": false, "kinetic_energy": "Ca 95%"}, {"frequency_cm-1": 232, "symmetry": "A1", "relative_intensity": null, "raman_active": true, "kinetic_energy": "Ca 100%"}, {"frequency_cm-1": 243, "symmetry": "E (⊥ c)", "relative_intensity": 10, "raman_active": true, "kinetic_energy": "Ca 91%", "motion": "stretches Ca–As"}, {"frequency_cm-1": 255, "symmetry": "B1", "relative_intensity": null, "raman_active": true, "kinetic_energy": "Ca 97%"}]}, "ground_state": {"method": "r²SCAN", "program": "dft", "energy_above_hull_meV_per_atom": 17, "magnetic_order": "none"}, "notes_on_the_results": {"notes": ["The Born charges, as means over directions and each element's atoms, are 2.24 for Ca, −3.05 for As and −2.84 for S."]}, "run_times": {"this_property": ["r²SCAN DFPT Γ-point phonons, permittivity and Born charges with their ground state (14 atoms, 45 k-points, further k-points of its own for the field's response): 41 s on 16 vCPUs (AMD EPYC)."]}}